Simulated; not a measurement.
{"formula": "ScNi2Al5", "space_group": "I4/mmm", "property": "Bader charges", "method": {"name": "r²SCAN, with Bader's analysis of the density", "program": "our DFT code", "known_error": "In our tests on over 100 crystals, our DFT code's and VASP's mean charges of an element differed by 0.01 e in the median, and by about 0.3 e at most, in perchlorates, where our DFT code's match a calculation with all the electrons."}, "notes": ["Sites are numbered by element in the order of the structure's list, and are given only where an element's atoms differ by 0.05 e or more.", "A Bader charge is not an oxidation state: in a salt it's usually smaller, and in an alloy it also counts how the atoms share the space.", "Our own script averages the atoms' charges, and gives any maximum of the density on a bond between two like atoms of a non-metal or metalloid to those atoms.", "Electrons between the atoms, as in an electride, count as an atom's unless the density has a maximum there."], "values": {"mean_charges_e": {"Sc": 1.28, "Ni": -2.35, "Al": 0.68}, "charges_of_unlike_sites_e": {"Al1": -0.54, "Al2": 0.99}, "mean_basin_volumes_Å3": {"Sc": 11.5, "Ni": 20.5, "Al": 12.7}}, "structure": {"cell": {"a": 3.989, "c": 14.583}, "sites": [["Sc", "2a", 0, 0, 0], ["Ni", "4e", 0, 0, 0.2393], ["Al", "2b", 0, 0, 0.5], ["Al", "8g", 0, 0.5, 0.148]], "relaxed_in": "r²SCAN", "starting_structure": "a calculated one from the Alexandria database"}, "ground_state": {"method": "r²SCAN", "program": "our DFT code", "energy_above_hull_meV_per_atom": 33, "magnetic_order": "none"}, "run_times": {"this_property": ["Our DFT code, r²SCAN single point with Bader charges (8 atoms, 800 k-points): 23 s on 4 vCPUs (AMD EPYC)."]}}